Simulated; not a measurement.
{"formula": "CdSc2S4", "space_group": "Fd-3m", "property": "the band gap in LAK, TASK, mTASK or HLE17, semilocal stand-ins for a hybrid", "method": {"name": "a meta-GGA made for gaps, starting from the crystal as relaxed in r²SCAN", "program": "VASP 6.6.1", "settings": {"functional": "LAK"}, "run_in": "LAK", "in_general": "Each meta-GGA is self-consistent on the ground state's structure and magnetic order, without spin–orbit coupling. Against measured gaps, our mean signed errors for s–p semiconductors and for insulators over 4.5 eV were: TASK +0.1 and −0.5 eV, mTASK +0.4 and +0.5, LAK −0.2 and −2.4, HLE17 −0.3 and −1.7, and r²SCAN −0.6 and −2.5. All were low for oxides with empty d shells, and TASK averaged −0.7 in oxides and fluorides. VASP gives the levels, and our own scripts find the band edges. Any check in GPAW calls Libxc through a wrapper of our own for LAK and HLE17, and makes some of its PAW files afresh."}, "values": {"band_gap_in_LAK_in_eV": 1.69, "excess_of_the_least_direct_gap_over_the_band_gap_in_LAK_in_eV": 0}, "structure": {"origin_choice": 2, "cell": {"a": 10.774}, "sites": [["Cd", "8a", 0.125, 0.125, 0.125], ["Sc", "16d", 0.5, 0.5, 0.5], ["S", "32e", 0.2603, 0.2603, 0.2603]], "relaxed_in": "r²SCAN", "starting_structure": "a calculated one from the Materials Project"}, "notes_on_the_results": {"notes": ["Band gap in LAK, by VASP, on the structure that r²SCAN gave: 1.69 eV, direct, at Γ.", "Band gap in r²SCAN itself, by our DFT code in the ground state: 1.36 eV, direct, at Γ."]}, "run_times": {"this_calculation": ["VASP, LAK ground state and band-edge search (14 atoms, 3×3×3 k-mesh): 2.9 min on 16 vCPUs (AMD EPYC)."]}}